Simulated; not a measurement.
{"fragment": "CHCHC(O)CHCC", "formula": "C6H3O", "face": "Rh(211)", "about": "Part of a network of reactions for the thermal atomic layer deposition of Rh on itself. The slab was cut from the crystal at rev-vdW-DF2's lattice (a = 3.811 Å), and is 8.4 Å thick, with its lowest 50% of atoms held. It has (111) terraces three atoms wide, between (100) steps. In rev-vdW-DF2's tests of this slab with Cl, CO and an adatom, a finer k-mesh than the energies' moved an energy of adsorption by up to 0.02 eV (1.3%), a wider cell (where the site was the same) by 0.006 eV (0.4%), and more held layers by 0.03 eV (1.7%), where the percentages are of those energies' mean size. The clean slab has no moment in rev-vdW-DF2, but r²SCAN+rVV10 has a magnetic state that is 2 meV an atom lower, which isn't used.", "method": "Plane-wave PAW DFT. rev-vdW-DF2 made the structures and vibrations, from starts that learned potentials proposed, and r²SCAN+rVV10, optB88-vdW and RPBE are single points on those structures. optB88-vdW is close kin to rev-vdW-DF2, so their agreement shows little, and RPBE has no dispersion, so it binds large fragments too weakly. A star marks what is adsorbed. Each fragment is alone in its cell on a clean face, where a film that grows is crowded and rough. Energies are electronic, with no zero-point energy unless they say so. The slab is Rh72, with its lowest 36 atoms held, in a cell of 1.07 nm² by 25 Å, with a dipole correction. Its k-mesh is 2×2 shifted for structures and 3×3 for energies, which are extrapolated from a Gaussian smearing of 0.2 eV. Each energy had a search for lower electronic states. rev-vdW-DF2's also tested for a magnet, and the other methods have spin only where it found one. Free molecules and solids were relaxed in rev-vdW-DF2 too, in cells and meshes of their own, and each method has one cutoff for them and the slab. Atoms count as bonded within 1.22 times the sum of their covalent radii plus 0.1 Å, and hollows of different stacking aren't told apart. Wavenumbers are with the slab held still, so by the reduced mass the stretch of a bond to one of its atoms is too low, by up to about half where that atom is much the lighter.", "search": "The learned potential PET-MAD relaxed 112 starts, which were made by docking it at random sites. It then tried 96 changes to the lowest. Another learned potential relaxed 144 more starts. DFT relaxed 5 of the proposed structures.", "known_errors": ["Against 9 binding energies of H, O and small molecules on Ru, Rh and Ir, derived from measurements, the mean absolute error was 0.33 eV (29% of the mean size) in rev-vdW-DF2, 0.49 (43%) in r²SCAN+rVV10, 0.33 (29%) in optB88-vdW and 0.29 (25%) in RPBE. In rev-vdW-DF2, all of them were too strong. RPBE's error is mostly that of NH₃ and two alkanes, which it binds too weakly or not at all. In rev-vdW-DF2, 7 differences between them of over 0.2 eV (0.61 on average) were 25% off, and 100% had the right sign. So rev-vdW-DF2 missed our pass mark (0.2 eV and 25%, with differences under 50% off and 85% right in sign). Trends between faces are barely tested. No measured case had a halogen, a precursor or a large ligand, or was on Mo or a compound.", "A random 75 early fragments were searched again, about three times as hard and from another seed. In rev-vdW-DF2 that found a state over 0.1 eV lower (3% of a mean formation energy) in 6 of them, by at most 0.8 eV. The larger ones among them had had about 50 to 65 starts on PET-MAD, where later ones have 112."], "first_starts_that_became_something_else_on_PET-MAD": {"CCHC(O)CHCC* + H*": 2, "cyclo[C(O)CH(CC)CHCH]*": 1, "cyclo[C(O)CHCCCHCH]*": 1, "cyclo[C(C)CHC(O)CHCH]*": 1, "others": 2}, "formation_energy_eV": {"reaction": "6 CH4(g) + H2O(g) → CHCHC(O)CHCC* + 11.5 H2(g)", "rev-vdW-DF2": 6.45, "r²SCAN+rVV10": 6.96, "optB88-vdW": 6.6, "RPBE": 8.99, "range": "2.54 eV, 35% of their mean size (0.51 eV without RPBE)", "signs": "agree"}, "in_rev-vdW-DF2": {"bonded": "C to 4 Rh; C to 2 Rh (×2); C to 1 Rh (×2); O to 1 Rh", "bonds_to_the_slab_Å": {"C1–Rh(s)": [1.94, 2.06, 2.24, 2.39], "C2–Rh(s)": [2.06, 2.25], "C3–Rh(s)": [2.14], "O6–Rh(s)": [2.12], "C7–Rh(s)": [2.17], "C9–Rh(s)": [2.01, 2.15]}, "own_bonds_Å": {"C1–C2": 1.37, "C2–C3": 1.42, "C3–C5": 1.46, "C5–O6": 1.3, "C5–C7": 1.47, "C7–C9": 1.42}, "bader_charge_e": -1.05, "bader_charges_e": {"C1": -0.34, "C2": -0.2, "C3": -0.05, "C5": 0.71, "O6": -1.04, "C7": -0.1, "C9": -0.24}, "work_function_eV": {"clean": 5.15, "with_it": 4.86}, "d_band_centre_of_the_bonded_atoms_when_clean_eV": -1.73, "largest_move_of_a_slab_atom_Å": 0.16, "wavenumbers_cm-1": "108 158 186 238 280 296 351 370 387 412 492 496 530 586 635 746 806 852 871 998 1053 1150 1191 1282 1305 1345 1481 2979 3020 3034", "poses_and_their_eV_above_it_on_the_structures_mesh": [["C to 4 Rh; C to 2 Rh (×2); C to 1 Rh (×2); O to 1 Rh", 0.0], ["C to 4 Rh; C to 2 Rh (×2); C to 1 Rh (×3); O to 1 Rh", 0.02], ["C to 4 Rh; C to 2 Rh (×2); C to 1 Rh (×2); O to 2 Rh", 0.29], ["C to 3 Rh (×2); C to 2 Rh; C to 1 Rh (×2); O to 1 Rh", 0.32], ["C to 4 Rh; C to 2 Rh (×2); C to 1 Rh (×3); O to 2 Rh", 0.36]], "structure_Å": "C1 0.00 0.00 0.32; C2 1.21 0.62 0.49; C3 1.81 1.60 1.32; H4 1.16 2.20 1.98; C5 3.25 1.62 1.58; O6 3.94 0.52 1.46; C7 3.88 2.85 2.06; H8 4.66 2.71 2.81; C9 3.52 4.17 1.64; H10 3.98 5.00 2.19; Rh(s) 1.74 -0.27 -1.29; Rh(s) -0.41 1.44 -1.35; Rh(s) -1.89 -0.34 0.05; Rh(s) 0.25 -2.03 0.06; Rh(s) 2.03 2.37 -0.66; Rh(s) 4.20 0.56 -0.64; Rh(s) 4.55 3.19 0.03; Rh(s) 2.38 4.84 0.13"}, "run_times": ["a search for a fragment's poses with the learned potential PET-MAD (82 atoms): 868 s on 16 vCPUs (Intel Xeon).", "relaxations with a learned potential, and not DFT (82 atoms): 18 s on one shared H100.", "rev-vdW-DF2 relaxation of a slab, 6 runs (72 to 82 atoms): 34 to 190 s each on 16 vCPUs (AMD EPYC, Intel Xeon).", "rev-vdW-DF2 single point on a slab, with a search for lower electronic states, 4 runs (72 to 82 atoms): 25 to 717 s each on 16 vCPUs (AMD EPYC, Intel Xeon).", "r²SCAN+rVV10 single point on a slab, with a search for lower electronic states, 2 runs (72 to 82 atoms): 122 to 252 s each on 16 vCPUs (AMD EPYC, Intel Xeon).", "optB88-vdW single point on a slab, with a search for lower electronic states, 2 runs (72 to 82 atoms): 38 to 65 s each on 16 vCPUs (AMD EPYC).", "RPBE single point on a slab, with a search for lower electronic states, 2 runs (72 to 82 atoms): 29 to 50 s each on 16 vCPUs (AMD EPYC).", "rev-vdW-DF2 force constants of an adsorbate by finite differences in the DFT code, 2 runs (82 atoms): 488 to 1,492 s each on 16 vCPUs (AMD EPYC, Intel Xeon)."]}